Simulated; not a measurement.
{"formula": "ScCrAsO6", "space_group": "P4_2nm", "property": "refractive index and optical absorption", "method": {"name": "r²SCAN+U by independent particles, moved to HSE06's gap, without excitons, local fields, phonons or spin–orbit coupling", "program": "dft", "known_error": "We have no test on magnets, and in our tests on 54 other crystals with direct gaps over 1.2 eV, it missed the refractive index measured below the gap by 3% on average."}, "notes": ["HSE06 can hold up moments and open a false gap in a compound that is really a metal, as many with one d electron or a mixed valence are.", "The onsets share the error of HSE06's gap. In our tests on 44 magnetic insulators of 3d metals, HSE06 missed the measured gap, mostly an edge of absorption, by 0.7 eV on average, and was usually too wide.", "The remaining notes are on the crystal's structure and ground state.", "r²SCAN+U can choose the wrong magnetic order, or give one to a crystal that really has none."], "caution": "Some of these results are doubtful; see the notes after them.", "values": {"refractive_index_at_long_wavelengths": 2.44, "electronic_permittivity": 5.93, "refractive_index_at_589_nm": 2.88, "refractive_index_at_589_nm_by_polarisation": {"across c": 2.99, "along c": 2.64}, "birefringence_at_long_wavelengths": 0.003, "birefringence_at_589_nm": 0.346, "abbe_number": null, "onset_of_direct_absorption_at_1_per_μm_eV": 1.68, "onset_above_band_gap_eV": 0.05, "onset_of_direct_absorption_at_10_per_μm_eV": 2.0, "direct_absorption_at_589_nm_per_μm": 16, "efficiency_of_an_ideal_solar_cell_0.5_μm_thick_by_direct_absorption_percent": 28.5}, "structure": {"cell": {"a": 4.52, "c": 8.909}, "sites": [["Sc", "2a", 0, 0, 0], ["Cr", "2a", 0, 0, 0.3289], ["As", "2a", 0, 0, 0.6628], ["O", "4c", 0.1802, 0.1802, 0.5027], ["O", "4c", 0.2007, 0.2007, 0.8146], ["O", "4c", 0.2135, 0.2135, 0.1725]], "relaxed_in": "r²SCAN+U (U = 1 eV on Cr)", "starting_structure": "a calculated one from the Alexandria database"}, "ground_state": {"method": "r²SCAN+U", "program": "dft", "energy_above_hull_meV_per_atom": 135, "magnetic_order": "ferromagnetic"}, "notes_on_the_results": {"notes": ["Every transition is moved up by 1.28 eV, which makes the least direct gap 1.64 eV, as in HSE06. That is also its band gap.", "The transition across r²SCAN+U's least direct gap, at Γ, is forbidden or nearly so: its Kane energy 2|p|²/m is under 0.01 eV. No transition at that point up to 3.0 eV higher has a mean Kane energy of 1 eV.", "The polarisations' onsets lie close together: their spread, from where one reaches 1 per μm to where all do, is 0.06 eV.", "Up to 9 eV, the mean ε₂, smoothed by 0.1 eV, has peaks of 4.3 at 2.5 eV, 3.6 at 5.0 eV, 5.5 at 6.7 eV and 5.3 at 7.7 eV.", "Light of 589 nm lies above the direct gap, so the index there is the real part of a complex one, which we haven't tested and which can change fast with the wavelength. The mean index doesn't rise from 656 nm to 486, where it is 2.93 and 2.35, so it has no Abbe number.", "Sunlight (AM1.5G) offers 24.5 mA/cm² above the band gap of 1.64 eV, of which a film 500 nm thick on a mirror, with no reflection at its front, absorbs 23.2. With only the radiative loss of a perfect absorber with that gap, a film's efficiency would be 28.5%. That is as uncertain as the absorption near the edge.", "The shift exceeds the gap that it corrects, so the strength of the absorption near the edge is uncertain. Where that absorption is strong, the index is uncertain too, even at long wavelengths. In a magnet one shift for all transitions is crude, and those within an ion's own shell, which colour many such crystals, are missing.", "The remaining notes are on the crystal's structure and ground state.", "In our tests on oxides of tetravalent or pentavalent Cr, so narrow a gap in r²SCAN with a U was typically a quarter of HSE06's. So it may be several times too narrow, though the only one that we could set against measurement was too wide."]}, "run_times": {"this_property": ["HSE06 single point with band energies (18 atoms, 75 k-points, bands at 5 k-points, spin-polarised): 1.8 min on 16 vCPUs (AMD EPYC).", "r²SCAN+U single point with independent-particle optics, 2 runs (18 atoms, 256 k-points, spin-polarised): 36 s (1 k-point for the optics, 41 empty bands) and 7.3 min (65 empty bands, k·p interpolation between the k-points) on 16 vCPUs (AMD EPYC).", "Together these used 2.6 vCPU-hours."]}}